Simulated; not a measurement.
{"formula": "CuMn3Cl8", "space_group": "C2/m", "property": "Bader charges", "method": {"name": "r²SCAN+U+rVV10 (U = 1.7 eV on Mn), with Bader's analysis of the density", "program": "our DFT code", "known_error": "In our tests on over 100 crystals, our DFT code's and VASP's mean charges of an element differed by 0.01 e in the median, and by about 0.3 e at most, in perchlorates, where our DFT code's match a calculation with all the electrons."}, "notes": ["Sites are numbered by element in the order of the structure's list, and are given only where an element's atoms differ by 0.05 e or more.", "A Bader charge is not an oxidation state: in a salt it's usually smaller, and in an alloy it also counts how the atoms share the space.", "Our own script averages the atoms' charges, and gives any maximum of the density on a bond between two like atoms of a non-metal or metalloid to those atoms.", "The remaining notes are on the crystal's structure and ground state.", "r²SCAN binds monovalent Cu in halides too weakly against divalent Cu and the metal, by 0.3 to 0.5 eV for each Cu atom in our tests against measurement. So it makes the real CuCl, CuBr and CuI unstable, and halides with less Cu too stable.", "r²SCAN+U+rVV10 can choose the wrong magnetic order, or give one to a crystal that really has none."], "caution": "The crystal's structure or ground state is in some doubt; see the notes after the results.", "structure": {"cell": {"a": 12.458, "b": 7.373, "c": 7.222, "beta": 126.66}, "sites": [["Cu", "2a", 0, 0, 0], ["Mn", "2b", 0, 0.5, 0], ["Mn", "4e", 0.25, 0.25, 0], ["Cl", "4i", 0.2288, 0, 0.2291], ["Cl", "4i", 0.247, 0, 0.7579], ["Cl", "8j", 0.0003, 0.2511, 0.7592]], "relaxed_in": "r²SCAN+U+rVV10 (U = 1.7 eV on Mn)", "starting_structure": "a calculated one from the Alexandria database"}, "values": {"mean_charges_e": {"Cu": 1.04, "Mn": 1.45, "Cl": -0.67}, "charges_of_unlike_sites_e": {"Cl1": -0.61, "Cl2": -0.72, "Cl3": -0.68}, "mean_basin_volumes_Å3": {"Cu": 10.6, "Mn": 11.1, "Cl": 27.7}}, "ground_state": {"method": "r²SCAN+U+rVV10", "program": "our DFT code", "energy_above_hull_meV_per_atom": 22, "magnetic_order": "antiferromagnetic"}, "notes_on_the_results": {"notes": ["The remaining notes are on the crystal's structure and ground state.", "The crystal has moments on Cu, which has no U, and in our tests on such compounds the gap in r²SCAN+U+rVV10 was typically a third of HSE06's."]}, "run_times": {"this_property": ["Our DFT code, r²SCAN+U+rVV10 single point with Bader charges (24 atoms, 72 k-points, spin-polarised): 97 s on 16 vCPUs (Intel Xeon)."]}}